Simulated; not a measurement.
{"formula": "Fe3Ir3Ga2", "space_group": "Pmmm", "property": "Mössbauer parameters", "of": {"nucleus": "193Ir"}, "method": {"name": "r²SCAN", "program": "dft", "known_error": "These runs use the DFT code's usual PAW data, as the ground state did."}, "notes": ["The hyperfine field rests on the calculated magnetic order, leaves out its orbital and dipolar parts, which can be as large, and isn't given as a value. It has hardly been tested at this nucleus, and may be several times off.", "Spin–orbit coupling is left out, which can move the gradients at and beside Ir. In our tests it moved some heavy elements' by next to nothing, and Bi's in Bi₂Se₃ by over half.", "The gradients are those of the magnetic state, whose order, uneven filling of the orbitals or slight distortion can give a site a gradient or an asymmetry that the structure's symmetry forbids.", "The remaining notes are on the crystal's structure and ground state.", "r²SCAN puts the magnetic metals Cr, Fe and Co too low in energy beside many of their compounds, so one that has been made can seem unstable, most of all where that element is among its competing phases.", "r²SCAN can give a metal moments that are too large, or that the real one lacks, and can choose the wrong order."], "caution": "The crystal's structure or ground state is in some doubt; see the notes after the results.", "structure": {"cell": {"a": 4.206, "b": 4.275, "c": 5.932}, "sites": [["Fe", "1a", 0, 0, 0], ["Fe", "2s", 0.5, 0, 0.2432], ["Ir", "1c", 0, 0, 0.5], ["Ir", "1f", 0.5, 0.5, 0], ["Ir", "1h", 0.5, 0.5, 0.5], ["Ga", "2r", 0, 0.5, 0.2479]], "relaxed_in": "r²SCAN", "starting_structure": "a calculated one from the Alexandria database"}, "values": {"sites": {"Ir1": {"isomer_shift_mm_per_s": -0.45, "quadrupole_splitting_mm_per_s": 1.01, "Vzz_1e21_V_per_m2": 6.22, "asymmetry": 0.57, "Vzz_axis": "along b", "contact_hyperfine_field_T": null}, "Ir2": {"isomer_shift_mm_per_s": -0.1, "quadrupole_splitting_mm_per_s": -1.93, "Vzz_1e21_V_per_m2": -12.3, "asymmetry": 0.28, "Vzz_axis": "along b", "contact_hyperfine_field_T": null}, "Ir3": {"isomer_shift_mm_per_s": -0.84, "quadrupole_splitting_mm_per_s": 0.27, "Vzz_1e21_V_per_m2": 1.6, "asymmetry": 0.74, "Vzz_axis": "along a", "contact_hyperfine_field_T": null}}, "mean_isomer_shift_mm_per_s": -0.46}, "ground_state": {"method": "r²SCAN", "program": "dft", "energy_above_hull_meV_per_atom": 55, "magnetic_order": "antiferromagnetic", "kind_of_order_is_decided_in_this_method": false}, "notes_on_the_results": {"notes": ["The parameters are for atoms at rest. Velocities are for the γ ray of 73 keV. The splitting has the sign of eQVzz, for the ground level's tabulated quadrupole moment Q of +751 mb (Stone, IAEA, INDC(NDS)-0833, 2021). A site's number counts its element's sites in the structure's order.", "At Ir1 the calculation gives a contact hyperfine field of zero.", "At Ir2 the calculation gives a contact hyperfine field of size 88.5 T.", "At Ir3 the calculation gives a contact hyperfine field of zero.", "By Löwdin's projections in the DFT code, Ir1's d orbitals hold 8.16 electrons, and dxy + dx²−y² − (dxz + dyz)/2 − dz² is +0.04, with z along the axis of Vzz; Ir2's d orbitals hold 8.15 electrons, and dxy + dx²−y² − (dxz + dyz)/2 − dz² is −0.05, with z along the axis of Vzz; Ir3's d orbitals hold 8.15 electrons, and dxy + dx²−y² − (dxz + dyz)/2 − dz² is −0.04, with z along the axis of Vzz. These counts move charge from anions to cations, so they compare only between sites with like neighbours, and to about 0.03 electron. A positive imbalance makes Vzz more positive, but uneven p orbitals, which aren't counted, often outweigh it.", "The isomer shift is against Ir metal, from the density at the nucleus by a straight line that is fitted to the measured shifts of 7 sites. So few sites make the known error itself unsure, and five of them are complex ions, which we calculated in salts of our own choice.", "The remaining notes are on the crystal's structure and ground state.", "The crystal lies 55 meV per atom above another structure of this formula, one from our own calculations in space group Ibam.", "The magnetic order is undecided, since the lowest states are too close to rank with confidence."]}, "run_times": {"this_property": ["r²SCAN single point with electric field gradients (16 atoms, 880 k-points, spin-polarised): 3.4 min on 16 vCPUs (Intel Xeon).", "r²SCAN single point with electric field gradients on a coarser k-mesh as a check (16 atoms, 432 k-points, spin-polarised): 65 s on 16 vCPUs (Intel Xeon).", "r²SCAN single point (16 atoms, 432 k-points, spin-polarised): 47 s on 16 vCPUs (AMD EPYC).", "Together these used 84 vCPU-minutes."]}}